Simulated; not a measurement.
{"formula": "LaSnF7", "space_group": "P2_1/c", "property": "infrared spectrum", "method": {"name": "r²SCAN, from the harmonic vibrations at Γ and the Born charges", "program": "dft", "known_error": "In our tests of r²SCAN on 200 measured infrared and Raman lines of 41 crystals, half of the frequencies were within 1.6% and nine in ten within 7%, soft ones worst, but no intensity was compared with a measurement."}, "notes": ["By symmetry, the optical modes are 27Ag + 27Bg, seen in Raman spectra alone; and 26Au + 25Bu, seen in infrared spectra alone.", "Only a few kinds of bond are examined in naming a mode's motion, so it may also stretch others.", "The lines are at their harmonic, transverse frequencies. Stability away from Γ wasn't calculated. Intensities are areas, averaged over directions and for a mole of the formula as it's written. A relative one has the largest as 100, and is null where symmetry forbids the line. Brackets give the direction of the field that is absorbed. Only the main shares of the kinetic energy are given.", "The values leave out spin–orbit coupling.", "The remaining notes are on the crystal's structure and ground state.", "The gap of a halide in r²SCAN is typically 25 to 35% too narrow, by our tests."], "caution": "Some of these results are doubtful; see the notes after them.", "values": {"infrared_active_lines": 51, "strongest_line_cm-1": 548, "its_intensity_km_per_mol": 453, "total_intensity_km_per_mol": 2607, "highest_polar_longitudinal_frequency_cm-1": 632, "lines": [{"frequency_cm-1": 52, "symmetry": "Bg", "relative_intensity": null, "raman_active": true, "kinetic_energy": "F 76%, La 20%", "motion": "turns SnF₆ groups"}, {"frequency_cm-1": 59, "symmetry": "Ag", "relative_intensity": null, "raman_active": true, "kinetic_energy": "Sn 36%, F 34%, La 29%", "motion": "shifts SnF₆ groups"}, {"frequency_cm-1": 62, "symmetry": "Bg", "relative_intensity": null, "raman_active": true, "kinetic_energy": "F 93%", "motion": "turns SnF₆ groups"}, {"frequency_cm-1": 62, "symmetry": "Au (∥ b)", "relative_intensity": 0, "raman_active": false, "kinetic_energy": "F 85%", "motion": "turns SnF₆ groups"}, {"frequency_cm-1": 67, "symmetry": "Bg", "relative_intensity": null, "raman_active": true, "kinetic_energy": "F 41%, Sn 35%, La 24%", "motion": "shifts SnF₆ groups"}, {"frequency_cm-1": 68, "symmetry": "Ag", "relative_intensity": null, "raman_active": true, "kinetic_energy": "F 84%", "motion": "turns SnF₆ groups"}, {"frequency_cm-1": 77, "symmetry": "Ag", "relative_intensity": null, "raman_active": true, "kinetic_energy": "F 67%, La 24%"}, {"frequency_cm-1": 78, "symmetry": "Bu (⊥ b)", "relative_intensity": 0, "raman_active": false, "kinetic_energy": "F 66%, Sn 31%", "motion": "shifts SnF₆ groups"}, {"frequency_cm-1": 80, "symmetry": "Ag", "relative_intensity": null, "raman_active": true, "kinetic_energy": "F 68%, Sn 27%"}, {"frequency_cm-1": 82, "symmetry": "Au (∥ b)", "relative_intensity": 0, "raman_active": false, "kinetic_energy": "F 52%, Sn 25%, La 23%"}, {"frequency_cm-1": 82, "symmetry": "Bg", "relative_intensity": null, "raman_active": true, "kinetic_energy": "F 54%, La 33%"}, {"frequency_cm-1": 84, "symmetry": "Bg", "relative_intensity": null, "raman_active": true, "kinetic_energy": "F 51%, Sn 31%, La 18%", "motion": "shifts SnF₆ groups"}, {"frequency_cm-1": 89, "symmetry": "Bu (⊥ b)", "relative_intensity": 3, "raman_active": false, "kinetic_energy": "F 84%", "motion": "turns SnF₆ groups"}, {"frequency_cm-1": 99, "symmetry": "Ag", "relative_intensity": null, "raman_active": true, "kinetic_energy": "La 56%, F 31%"}, {"frequency_cm-1": 99, "symmetry": "Bu (⊥ b)", "relative_intensity": 0, "raman_active": false, "kinetic_energy": "F 96%", "motion": "turns SnF₆ groups"}, {"frequency_cm-1": 103, "symmetry": "Ag", "relative_intensity": null, "raman_active": true, "kinetic_energy": "F 76%, Sn 19%"}, {"frequency_cm-1": 104, "symmetry": "Au (∥ b)", "relative_intensity": 0, "raman_active": false, "kinetic_energy": "F 82%"}, {"frequency_cm-1": 106, "symmetry": "Au (∥ b)", "relative_intensity": 2, "raman_active": false, "kinetic_energy": "F 71%, Sn 21%"}, {"frequency_cm-1": 108, "symmetry": "Bg", "relative_intensity": null, "raman_active": true, "kinetic_energy": "F 78%, Sn 16%", "motion": "turns SnF₆ groups"}, {"frequency_cm-1": 114, "symmetry": "Ag", "relative_intensity": null, "raman_active": true, "kinetic_energy": "F 77%, La 22%"}, {"frequency_cm-1": 125, "symmetry": "Au (∥ b)", "relative_intensity": 1, "raman_active": false, "kinetic_energy": "F 83%", "motion": "turns SnF₆ groups"}, {"frequency_cm-1": 125, "symmetry": "Bu (⊥ b)", "relative_intensity": 2, "raman_active": false, "kinetic_energy": "F 54%, La 42%"}, {"frequency_cm-1": 127, "symmetry": "Bg", "relative_intensity": null, "raman_active": true, "kinetic_energy": "F 56%, La 38%"}, {"frequency_cm-1": 127, "symmetry": "Bu (⊥ b)", "relative_intensity": 0, "raman_active": false, "kinetic_energy": "F 93%", "motion": "turns SnF₆ groups"}, {"frequency_cm-1": 131, "symmetry": "Au (∥ b)", "relative_intensity": 3, "raman_active": false, "kinetic_energy": "F 69%, Sn 18%"}, {"frequency_cm-1": 131, "symmetry": "Ag", "relative_intensity": null, "raman_active": true, "kinetic_energy": "F 60%, La 24%, Sn 16%"}, {"frequency_cm-1": 133, "symmetry": "Ag", "relative_intensity": null, "raman_active": true, "kinetic_energy": "F 90%"}, {"frequency_cm-1": 133, "symmetry": "Bg", "relative_intensity": null, "raman_active": true, "kinetic_energy": "F 57%, Sn 25%, La 19%"}, {"frequency_cm-1": 134, "symmetry": "Au (∥ b)", "relative_intensity": 23, "raman_active": false, "kinetic_energy": "F 51%, La 40%"}, {"frequency_cm-1": 135, "symmetry": "Au (∥ b)", "relative_intensity": 0, "raman_active": false, "kinetic_energy": "F 76%, La 18%"}, {"frequency_cm-1": 139, "symmetry": "Ag", "relative_intensity": null, "raman_active": true, "kinetic_energy": "F 51%, La 36%"}, {"frequency_cm-1": 145, "symmetry": "Bu (⊥ b)", "relative_intensity": 0, "raman_active": false, "kinetic_energy": "F 79%, La 21%", "motion": "bends SnF₆ groups"}, {"frequency_cm-1": 146, "symmetry": "Bg", "relative_intensity": null, "raman_active": true, "kinetic_energy": "F 58%, La 23%, Sn 19%"}, {"frequency_cm-1": 149, "symmetry": "Bu (⊥ b)", "relative_intensity": 13, "raman_active": false, "kinetic_energy": "F 63%, La 23%"}, {"frequency_cm-1": 155, "symmetry": "Bu (⊥ b)", "relative_intensity": 9, "raman_active": false, "kinetic_energy": "F 60%, La 31%"}, {"frequency_cm-1": 155, "symmetry": "Au (∥ b)", "relative_intensity": 0, "raman_active": false, "kinetic_energy": "F 47%, La 42%"}, {"frequency_cm-1": 156, "symmetry": "Au (∥ b)", "relative_intensity": 2, "raman_active": false, "kinetic_energy": "F 91%", "motion": "bends SnF₆ groups"}, {"frequency_cm-1": 163, "symmetry": "Bu (⊥ b)", "relative_intensity": 32, "raman_active": false, "kinetic_energy": "F 66%, La 32%"}, {"frequency_cm-1": 167, "symmetry": "Ag", "relative_intensity": null, "raman_active": true, "kinetic_energy": "F 88%", "motion": "bends SnF₆ groups"}, {"frequency_cm-1": 169, "symmetry": "Bg", "relative_intensity": null, "raman_active": true, "kinetic_energy": "F 82%, La 15%", "motion": "bends SnF₆ groups"}, {"frequency_cm-1": 170, "symmetry": "Bg", "relative_intensity": null, "raman_active": true, "kinetic_energy": "F 86%", "motion": "bends SnF₆ groups"}, {"frequency_cm-1": 172, "symmetry": "Bu (⊥ b)", "relative_intensity": 11, "raman_active": false, "kinetic_energy": "F 90%", "motion": "bends SnF₆ groups"}, {"frequency_cm-1": 173, "symmetry": "Au (∥ b)", "relative_intensity": 0, "raman_active": false, "kinetic_energy": "F 97%", "motion": "bends SnF₆ groups"}, {"frequency_cm-1": 175, "symmetry": "Ag", "relative_intensity": null, "raman_active": true, "kinetic_energy": "F 95%", "motion": "bends SnF₆ groups"}, {"frequency_cm-1": 180, "symmetry": "Bg", "relative_intensity": null, "raman_active": true, "kinetic_energy": "F 95%", "motion": "bends SnF₆ groups"}, {"frequency_cm-1": 181, "symmetry": "Au (∥ b)", "relative_intensity": 4, "raman_active": false, "kinetic_energy": "F 83%", "motion": "bends SnF₆ groups"}, {"frequency_cm-1": 182, "symmetry": "Bu (⊥ b)", "relative_intensity": 21, "raman_active": false, "kinetic_energy": "F 85%", "motion": "bends SnF₆ groups"}, {"frequency_cm-1": 184, "symmetry": "Ag", "relative_intensity": null, "raman_active": true, "kinetic_energy": "F 93%", "motion": "bends SnF₆ groups"}, {"frequency_cm-1": 197, "symmetry": "Bg", "relative_intensity": null, "raman_active": true, "kinetic_energy": "F 59%, La 33%"}, {"frequency_cm-1": 204, "symmetry": "Ag", "relative_intensity": null, "raman_active": true, "kinetic_energy": "F 67%, La 31%"}, {"frequency_cm-1": 208, "symmetry": "Bu (⊥ b)", "relative_intensity": 0, "raman_active": false, "kinetic_energy": "F 80%", "motion": "bends SnF₆ groups"}, {"frequency_cm-1": 213, "symmetry": "Au (∥ b)", "relative_intensity": 9, "raman_active": false, "kinetic_energy": "F 72%, La 25%"}, {"frequency_cm-1": 225, "symmetry": "Au (∥ b)", "relative_intensity": 0, "raman_active": false, "kinetic_energy": "F 76%, La 19%", "motion": "bends SnF₆ groups"}, {"frequency_cm-1": 226, "symmetry": "Bg", "relative_intensity": null, "raman_active": true, "kinetic_energy": "F 88%"}, {"frequency_cm-1": 227, "symmetry": "Bu (⊥ b)", "relative_intensity": 21, "raman_active": false, "kinetic_energy": "F 75%, Sn 18%", "motion": "bends SnF₆ groups"}, {"frequency_cm-1": 235, "symmetry": "Au (∥ b)", "relative_intensity": 0, "raman_active": false, "kinetic_energy": "F 72%, Sn 24%", "motion": "bends SnF₆ groups"}, {"frequency_cm-1": 237, "symmetry": "Bg", "relative_intensity": null, "raman_active": true, "kinetic_energy": "F 96%", "motion": "bends SnF₆ groups"}, {"frequency_cm-1": 238, "symmetry": "Ag", "relative_intensity": null, "raman_active": true, "kinetic_energy": "F 90%", "motion": "bends SnF₆ groups"}, {"frequency_cm-1": 240, "symmetry": "Bu (⊥ b)", "relative_intensity": 0, "raman_active": false, "kinetic_energy": "F 84%", "motion": "bends SnF₆ groups"}, {"frequency_cm-1": 242, "symmetry": "Au (∥ b)", "relative_intensity": 5, "raman_active": false, "kinetic_energy": "F 75%, Sn 23%", "motion": "bends SnF₆ groups"}, {"frequency_cm-1": 243, "symmetry": "Bg", "relative_intensity": null, "raman_active": true, "kinetic_energy": "F 83%", "motion": "bends SnF₆ groups"}, {"frequency_cm-1": 245, "symmetry": "Ag", "relative_intensity": null, "raman_active": true, "kinetic_energy": "F 82%, Sn 17%", "motion": "bends SnF₆ groups"}, {"frequency_cm-1": 246, "symmetry": "Bu (⊥ b)", "relative_intensity": 2, "raman_active": false, "kinetic_energy": "F 75%, Sn 20%", "motion": "bends SnF₆ groups"}, {"frequency_cm-1": 251, "symmetry": "Bu (⊥ b)", "relative_intensity": 3, "raman_active": false, "kinetic_energy": "F 67%, Sn 25%", "motion": "bends SnF₆ groups"}, {"frequency_cm-1": 251, "symmetry": "Ag", "relative_intensity": null, "raman_active": true, "kinetic_energy": "F 93%", "motion": "bends SnF₆ groups"}, {"frequency_cm-1": 255, "symmetry": "Au (∥ b)", "relative_intensity": 3, "raman_active": false, "kinetic_energy": "F 79%, Sn 19%", "motion": "bends SnF₆ groups"}, {"frequency_cm-1": 257, "symmetry": "Bg", "relative_intensity": null, "raman_active": true, "kinetic_energy": "F 80%", "motion": "bends SnF₆ groups"}, {"frequency_cm-1": 262, "symmetry": "Bu (⊥ b)", "relative_intensity": 3, "raman_active": false, "kinetic_energy": "F 79%, Sn 15%", "motion": "bends SnF₆ groups"}, {"frequency_cm-1": 266, "symmetry": "Bg", "relative_intensity": null, "raman_active": true, "kinetic_energy": "F 65%, Sn 21%", "motion": "bends SnF₆ groups"}, {"frequency_cm-1": 266, "symmetry": "Ag", "relative_intensity": null, "raman_active": true, "kinetic_energy": "F 91%", "motion": "bends SnF₆ groups"}, {"frequency_cm-1": 269, "symmetry": "Ag", "relative_intensity": null, "raman_active": true, "kinetic_energy": "F 62%, Sn 24%", "motion": "bends SnF₆ groups"}, {"frequency_cm-1": 271, "symmetry": "Bu (⊥ b)", "relative_intensity": 9, "raman_active": false, "kinetic_energy": "F 92%", "motion": "bends SnF₆ groups"}, {"frequency_cm-1": 276, "symmetry": "Au (∥ b)", "relative_intensity": 2, "raman_active": false, "kinetic_energy": "F 80%", "motion": "bends SnF₆ groups"}, {"frequency_cm-1": 281, "symmetry": "Bg", "relative_intensity": null, "raman_active": true, "kinetic_energy": "F 84%", "motion": "bends SnF₆ groups"}, {"frequency_cm-1": 282, "symmetry": "Au (∥ b)", "relative_intensity": 0, "raman_active": false, "kinetic_energy": "F 84%", "motion": "bends SnF₆ groups"}, {"frequency_cm-1": 285, "symmetry": "Bg", "relative_intensity": null, "raman_active": true, "kinetic_energy": "F 78%, Sn 17%", "motion": "bends SnF₆ groups"}, {"frequency_cm-1": 300, "symmetry": "Ag", "relative_intensity": null, "raman_active": true, "kinetic_energy": "F 62%, Sn 20%, La 19%", "motion": "bends SnF₆ groups"}, {"frequency_cm-1": 330, "symmetry": "Au (∥ b)", "relative_intensity": 35, "raman_active": false, "kinetic_energy": "F 95%", "motion": "stretches La–F"}, {"frequency_cm-1": 331, "symmetry": "Ag", "relative_intensity": null, "raman_active": true, "kinetic_energy": "F 95%", "motion": "stretches La–F"}, {"frequency_cm-1": 385, "symmetry": "Bu (⊥ b)", "relative_intensity": 42, "raman_active": false, "kinetic_energy": "F 96%", "motion": "stretches La–F"}, {"frequency_cm-1": 399, "symmetry": "Bg", "relative_intensity": null, "raman_active": true, "kinetic_energy": "F 94%", "motion": "stretches La–F"}, {"frequency_cm-1": 455, "symmetry": "Ag", "relative_intensity": null, "raman_active": true, "kinetic_energy": "F 100%", "motion": "stretches Sn–F antisymmetrically"}, {"frequency_cm-1": 460, "symmetry": "Bg", "relative_intensity": null, "raman_active": true, "kinetic_energy": "F 100%", "motion": "stretches Sn–F antisymmetrically"}, {"frequency_cm-1": 461, "symmetry": "Au (∥ b)", "relative_intensity": 0, "raman_active": false, "kinetic_energy": "F 100%", "motion": "stretches Sn–F antisymmetrically"}, {"frequency_cm-1": 462, "symmetry": "Bu (⊥ b)", "relative_intensity": 0, "raman_active": false, "kinetic_energy": "F 100%", "motion": "stretches Sn–F antisymmetrically"}, {"frequency_cm-1": 464, "symmetry": "Bg", "relative_intensity": null, "raman_active": true, "kinetic_energy": "F 100%", "motion": "stretches Sn–F antisymmetrically"}, {"frequency_cm-1": 465, "symmetry": "Ag", "relative_intensity": null, "raman_active": true, "kinetic_energy": "F 100%", "motion": "stretches Sn–F antisymmetrically"}, {"frequency_cm-1": 469, "symmetry": "Au (∥ b)", "relative_intensity": 0, "raman_active": false, "kinetic_energy": "F 100%", "motion": "stretches Sn–F antisymmetrically"}, {"frequency_cm-1": 537, "symmetry": "Au (∥ b)", "relative_intensity": 62, "raman_active": false, "kinetic_energy": "F 83%, Sn 17%", "motion": "stretches Sn–F antisymmetrically"}, {"frequency_cm-1": 538, "symmetry": "Bg", "relative_intensity": null, "raman_active": true, "kinetic_energy": "F 82%, Sn 18%", "motion": "stretches Sn–F antisymmetrically"}, {"frequency_cm-1": 538, "symmetry": "Bu (⊥ b)", "relative_intensity": 3, "raman_active": false, "kinetic_energy": "F 83%, Sn 17%", "motion": "stretches Sn–F antisymmetrically"}, {"frequency_cm-1": 538, "symmetry": "Ag", "relative_intensity": null, "raman_active": true, "kinetic_energy": "F 83%, Sn 17%", "motion": "stretches Sn–F antisymmetrically"}, {"frequency_cm-1": 539, "symmetry": "Bu (⊥ b)", "relative_intensity": 86, "raman_active": false, "kinetic_energy": "F 85%", "motion": "stretches Sn–F antisymmetrically"}, {"frequency_cm-1": 543, "symmetry": "Ag", "relative_intensity": null, "raman_active": true, "kinetic_energy": "F 82%, Sn 18%", "motion": "stretches Sn–F antisymmetrically"}, {"frequency_cm-1": 544, "symmetry": "Bg", "relative_intensity": null, "raman_active": true, "kinetic_energy": "F 82%, Sn 18%", "motion": "stretches Sn–F antisymmetrically"}, {"frequency_cm-1": 544, "symmetry": "Au (∥ b)", "relative_intensity": 37, "raman_active": false, "kinetic_energy": "F 83%, Sn 17%", "motion": "stretches Sn–F antisymmetrically"}, {"frequency_cm-1": 548, "symmetry": "Bu (⊥ b)", "relative_intensity": 100, "raman_active": false, "kinetic_energy": "F 84%, Sn 16%", "motion": "stretches Sn–F antisymmetrically"}, {"frequency_cm-1": 552, "symmetry": "Ag", "relative_intensity": null, "raman_active": true, "kinetic_energy": "F 80%, Sn 20%", "motion": "stretches Sn–F antisymmetrically"}, {"frequency_cm-1": 563, "symmetry": "Bu (⊥ b)", "relative_intensity": 20, "raman_active": false, "kinetic_energy": "F 95%", "motion": "stretches Sn–F antisymmetrically"}, {"frequency_cm-1": 601, "symmetry": "Bu (⊥ b)", "relative_intensity": 0, "raman_active": false, "kinetic_energy": "F 100%", "motion": "stretches Sn–F symmetrically"}, {"frequency_cm-1": 602, "symmetry": "Au (∥ b)", "relative_intensity": 0, "raman_active": false, "kinetic_energy": "F 98%", "motion": "stretches Sn–F symmetrically"}, {"frequency_cm-1": 609, "symmetry": "Bg", "relative_intensity": null, "raman_active": true, "kinetic_energy": "F 98%", "motion": "stretches Sn–F symmetrically"}, {"frequency_cm-1": 615, "symmetry": "Ag", "relative_intensity": null, "raman_active": true, "kinetic_energy": "F 100%", "motion": "stretches Sn–F symmetrically"}, {"frequency_cm-1": 621, "symmetry": "Bg", "relative_intensity": null, "raman_active": true, "kinetic_energy": "F 84%, Sn 16%", "motion": "stretches Sn–F antisymmetrically"}, {"frequency_cm-1": 632, "symmetry": "Au (∥ b)", "relative_intensity": 0, "raman_active": false, "kinetic_energy": "F 83%, Sn 17%", "motion": "stretches Sn–F antisymmetrically"}]}, "structure": {"cell": {"a": 9.32, "b": 5.746, "c": 12.536, "beta": 118.23}, "sites": [["La", "4e", 0.1889, 0.2409, 0.2645], ["Sn", "4e", 0.2734, 0.7446, 0.0424], ["F", "4e", 0.0342, 0.7387, 0.9484], ["F", "4e", 0.037, 0.6008, 0.7313], ["F", "4e", 0.2592, 0.5523, 0.1678], ["F", "4e", 0.2697, 0.0219, 0.1335], ["F", "4e", 0.2833, 0.0414, 0.4585], ["F", "4e", 0.2878, 0.5571, 0.4196], ["F", "4e", 0.4876, 0.2344, 0.363]], "relaxed_in": "r²SCAN", "starting_structure": "a calculated one from the Materials Project"}, "ground_state": {"method": "r²SCAN", "program": "dft", "energy_above_hull_meV_per_atom": 0, "magnetic_order": "none"}, "notes_on_the_results": {"notes": ["The second strongest line, at 539 cm⁻¹, is 86% as strong as the strongest, so a small error could make them change places.", "The Born charges, as means over directions and each element's atoms, are 4.10 for La, 3.92 for Sn and −1.15 for F. A line's dipole needn't follow from the mean Born charges, since their principal values run from −2.36 to −0.65 for F."]}, "run_times": {"this_property": ["r²SCAN DFPT Γ-point phonons, permittivity and Born charges with their ground state (36 atoms, 18 k-points, further k-points of its own for the field's response): 2.2 min on 16 vCPUs (AMD EPYC)."]}}